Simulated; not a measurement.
{"reaction": "[La(C₃H₃O₄)(H₂O)₈]²⁺ ⇌ [La(C₃H₂O₄)(H₂O)₈]⁺ + H⁺", "what": "Loss of a proton from La(III) with 1 × malonate, at a net charge of +2", "ligand": {"name": "malonate", "as_a_neutral_molecule": "C₃H₄O₄", "SMILES_without_its_movable_protons,_and_with_its_donors_numbered": "[O-:1]C(=[O:2])CC([O-:3])=[O:4]"}, "about": "An equilibrium in water at 25 °C and infinite dilution, of the sort that decides what wet etches, cleans and polishes dissolve and keep in solution. A complex here has one central atom, and is given in its lowest form found, with whatever number of bound waters that has. Ions and ligands are crossed to fill series, so many of these species would really precipitate, polymerise or react further, or form too slowly to be seen, and none of that is considered.", "series": ["Loss of a proton from M(III) with 1 × malonate, at a net charge of +2", "Loss of a proton from La(III) with 1 × L, at a net charge of +2", "Loss of a proton from La(III) with n × malonate, at a net charge of +4 − 2n", "Loss of a proton from La(III) with 1 × malonate, at a net charge of q"], "method": {"solvent": "There are two models of the water, both inside a continuum. The fuller one gives each solute 12 explicit outer waters, beyond any that are bound to its centre. The other has no outer waters. The continuum has no hydrogen bonds, and hydrates small or highly charged ions too weakly, so without outer waters a reaction that neutralises charge is often too favourable by many powers of ten.", "structures": "The learned potential OrbMol-v2, with a cheap continuum and corrections from DFT, searched the number of bound waters, the donors, the protons' places, the shape and the conformation. The lowest forms were then relaxed in B3LYP-D4 by PySCF, in C-PCM water with SMD's radii, with def2-SVP on H to F, def2-TZVP on heavier atoms (less the main groups' f functions), and diffuse functions on N, chalcogens and halogens. They were ranked by their free energy in ωB97M-V, the main method, less 8 kJ/mol for each bound water, which is our estimate of its gain from outer waters. The lowest was given outer waters, as were any close second and any likely form with one or two more bound waters, which may last only among outer ones. The lowest of those was then taken, by that method and the potential's vibrations, or by DFT's own where those were in doubt. It's used in every method. The model with no outer waters uses the form from which that cluster was begun, which needn't be its own lowest. Except under its clusters, a species is described below as it is with no outer waters.", "outer_waters": "The learned potential searched about 250 arrangements of the outer waters on that form, and B3LYP-D4 relaxed the whole of the likeliest cluster in which the solute keeps its protons and ligands. Its vibrations are from one-sided differences of DFT's forces, less the potential's estimate of their anharmonic error. A solute X has the chemical potential of X(H₂O)₁₂, less that of (H₂O)₁₂ at a twelfth of the liquid's concentration. One minimum so stands for the liquid's many arrangements. Bound waters may come off as it relaxes, which leaves more than 12 outer ones, and those further ones are subtracted at water's own chemical potential. The solute's conformation isn't searched again among the waters, so it may keep an inner hydrogen bond that they would really open. A free ligand, or an ion with only water's ligands, usually has the mean of two or three independent searches. Any CCSD(T) value with outer waters is ωB97M-V's, plus what CCSD(T) changes in the reaction without them, in which each proton is for this counted as H₃O⁺ less H₂O. There is none if a species has another form among the waters.", "free_energies": "All methods share the terms for nuclear motion: a rigid rotor with B3LYP-D4's unscaled harmonic vibrations, from differences of its forces, with Grimme's free-rotor entropy for modes under about 100 cm⁻¹. Small imaginary wavenumbers, which waters' nearly free turns often give, count as real. The terms include the spin's multiplicity and the symmetry number, which for a complex and its clusters is that of its donors on the nearest ideal polyhedron, halved if it's chiral and its ligand isn't. A linear complex has the whole molecule's, if that is larger. Other forms, conformers and orbital degeneracy aren't counted. Solutes are at 1 mol/L, and water is the pure liquid.", "stand_ins": "So it searched again, with a closed-shell element standing in for the centre, for the forms and outer waters of [La(C₃H₃O₄)(H₂O)₈]²⁺, and for the forms and outer waters of [La(C₃H₂O₄)(H₂O)₈]⁺. DFT relaxed both results with the real element, and the second was taken if it was clearly lower or a new form.", "energies": "Final energies are single points by PySCF, in the def2-TZVPD basis with density fitting, in SMD's continuum of water at 25 °C, with SMD18's radii for Br and I and at least 2 Å for each metal. Elements past Kr have def2's scalar-relativistic core potentials, and there is no other relativity, no spin–orbit coupling and no counterpoise correction. The second continuum is C-PCM, with 1.2 times the van der Waals radii (1.32 Å for H, and at least 2.4 Å for metals) and no surface tensions. The values in a vacuum are on the same structures. There most ions with two or more negative charges don't bind their last electrons, which only the basis holds in.", "water": "With outer waters, a water molecule's chemical potential is the step from (H₂O)₁₂ to (H₂O)₁₃, by the means of about 16 searches of each. Without them, it's that of one molecule in the continuum, at 55.34 mol/L.", "protons": "With outer waters, the proton's chemical potential is calculated, as the step from (H₂O)₁₂ to H⁺(H₂O)₁₂. Without them it isn't calculated: its hydration free energy is −1112.5 kJ/mol, which Tissandier and colleagues derived from measurements (as given by Kelly, Cramer and Truhlar, J. Phys. Chem. B 111, 408).", "properties": "Charges, spins and Wiberg's bond orders are of ωB97M-V's orbitals in SMD, in intrinsic atomic orbitals that are built on the free atoms' Hartree–Fock orbitals. The frontier levels are that calculation's too, where the lowest empty one is often a diffuse state, and the dipole is about the centre of mass.", "tests": "Of 464 species that were searched again with twice the starts, 13 came out over 14 kJ/mol lower with outer waters, which is 2.5 powers of ten in a constant, and 13 as much higher. The largest fall was 25 kJ/mol. Of 925 searches of outer waters on ions that had several, 1 ended over 25 kJ/mol above their middle one, or the lower of two. Such a stray is left out, but wouldn't be noticed in a complex with a ligand, which nearly always has only one. In 189 reactions with no outer waters, ωB97M-V/def2-QZVPPD was 2.9 kJ/mol from the main method on average (4.2% of their free energies' mean size). In 189 reactions with no outer waters, ωB97M-V by Psi4 was 0.9 kJ/mol from the main method on average (1.3% of their free energies' mean size).", "runs": "The runs below include those on rival forms, whose warnings needn't apply to the forms that are used."}, "results": [{"model": "with 12 outer waters", "equation": "[La(C₃H₃O₄)(H₂O)₈]²⁺ ⇌ [La(C₃H₂O₄)(H₂O)₈]⁺ + H⁺", "known_error": "Against 183 pKa values of complexes and oxoacids that were measured, or follow from measured constants, ωB97M-V's values with 12 outer waters were 1.6 powers of ten off on average (26% of their mean size), with a mean error of −0.3. The other methods' average misses were: PBE0-D3(BJ) 2.2, r²SCAN-D4 2.6, CCSD(T) 2.1 (on 81). Between like-charged cases that differ only in the ion or the ligand, the 1548 changes were off by 55% of their measured mean size, and 90% of the 1221 of a power of ten or more had the right sign. Within one oxidation state, the 563 changes were off by 80% of their measured mean size, and 85% of the 362 of a power of ten or more had the right sign. The check of ωB97M-V, whose marks were 2 powers of ten, 50% and 85%, was missed. For the 27 with this case's charges, the mean error was −0.4, with a standard deviation of 1.6. Too few have this ion or this ligand to give an error for those.", "scatter": "Independent searches of one solute's outer waters scatter by about 6 kJ/mol, which here is a standard deviation of about 1.4 in the value.", "pKa": {"ωB97M-V": -0.8, "PBE0-D3(BJ)": -1.8, "r²SCAN-D4": -2.7}, "agreement": "The 3 methods agree in sign, and span 1.9. They share the structures and the model of the water, whose errors aren't in that spread."}, {"model": "with no outer waters", "equation": "[La(C₃H₃O₄)(H₂O)₈]²⁺ ⇌ [La(C₃H₂O₄)(H₂O)₈]⁺ + H⁺", "known_error": "Against 184 pKa values of complexes and oxoacids that were measured, or follow from measured constants, ωB97M-V's values with no outer waters were 3.7 powers of ten off on average (61% of their mean size), with a mean error of −1.6. The other methods' average misses were: PBE0-D3(BJ) 3.7, r²SCAN-D4 3.6, LC-ωPBE-D3(BJ) 3.8, CCSD(T) 4.3 (on 98). Between like-charged cases that differ only in the ion or the ligand, the 1583 changes were off by 91% of their measured mean size, and 87% of the 1256 of a power of ten or more had the right sign. Within one oxidation state, the 564 changes were off by 118% of their measured mean size, and 85% of the 363 of a power of ten or more had the right sign. The check of ωB97M-V, whose marks were 2 powers of ten, 50% and 85%, was missed. For the 27 with this case's charges, the mean error was −3.1, with a standard deviation of 2.6. Too few have this ion or this ligand to give an error for those.", "pKa": {"ωB97M-V": 2.3, "PBE0-D3(BJ)": 4.4, "r²SCAN-D4": 3.2, "LC-ωPBE-D3(BJ)": 4.6}, "agreement": "The 4 methods agree in sign, and span 2.3, or 100% of ωB97M-V's value. They share the structures and the model of the water, whose errors aren't in that spread.", "in_another_continuum": {"ωB97M-V in C-PCM": 3.0}}], "free_energy's_parts_kJ_per_mol": {"ωB97M-V energy in a vacuum": 896.2, "ωB97M-V SMD solvation": 270.9, "the protons' cited hydration": -1112.5, "B3LYP-D4 nuclear motion, with spin and symmetry": -41.6, "total with no outer waters": 13.0, "ωB97M-V change to the model with outer waters": -17.3, "total with 12 outer waters": -4.3}, "species": [{"species": "[La(C₃H₃O₄)(H₂O)₈]²⁺", "spin": "singlet", "coordination_number": 9, "shape": "tricapped trigonal prismatic", "bonds_to_the_centre": [{"donor": "carboxyl O of C₃H₃O₄", "B3LYP-D4_lengths_Å": [2.582], "ωB97M-V_bond_orders": [0.3]}, {"donor": "H₂O", "B3LYP-D4_lengths_Å": [2.643, 2.655, 2.658, 2.662, 2.667, 2.669, 2.672, 2.682], "ωB97M-V_bond_orders": [0.26, 0.25, 0.25, 0.24, 0.24, 0.24, 0.24, 0.23]}], "ωB97M-V_charges_e": {"La": 1.71, "C₃H₃O₄": -0.63, "H₂O, on average": 0.12}, "the_ligands'_movable_protons_are_on": {"carboxyl O": 1}, "most_positive_proton": {"on": "O", "ωB97M-V_charge_e": 0.433, "B3LYP-D4_bond_length_Å": 0.977}, "ωB97M-V_levels_eV": {"highest filled": -10.461, "lowest empty": 0.287}, "ωB97M-V_dipole_D": 17.06, "ωB97M-V_SMD_solvation_energy_kJ_per_mol": -918.6, "B3LYP-D4_zero_point_energy_kJ_per_mol": 674.0, "symmetry_number": 2, "searched": {"relaxations by the learned potential": 440, "constitutions ranked by DFT": 64, "forms that DFT began to relax": 18}, "other_forms": [{"form": "[La(C₃H₃O₄)(H₂O)₇]²⁺", "spin": "singlet", "shape": "capped square antiprismatic", "donors": {"carboxyl O of C₃H₃O₄": 2, "H₂O": 7}, "the_ligands'_movable_protons_are_on": {"carboxyl O": 1}, "free_energy_above_it_with_no_outer_waters_kJ_per_mol": {"ωB97M-V": -8.7, "PBE0-D3(BJ)": -5.8, "r²SCAN-D4": -4.3, "LC-ωPBE-D3(BJ)": -11.8}}, {"form": "[La(C₃H₃O₄)(H₂O)₇]²⁺", "spin": "singlet", "shape": "square antiprismatic", "donors": {"carboxyl O of C₃H₃O₄": 1, "H₂O": 7}, "the_ligands'_movable_protons_are_on": {"carboxyl O": 1}, "free_energy_above_it_with_no_outer_waters_kJ_per_mol": {"ωB97M-V": -2.2, "PBE0-D3(BJ)": -6.4, "r²SCAN-D4": -0.1, "LC-ωPBE-D3(BJ)": -8.0}}], "B3LYP-D4_harmonic_wavenumbers_cm⁻¹": "7i 22 42 50 53 55 61 65 71 73 86 88 95 101 109 109 112 117 120 127 135 137 152 156 168 186 193 201 205 214 218 226 231 246 262 272 283 287 289 296 302 306 318 371 375 383 394 394 400 409 435 444 472 502 588 642 646 661 691 778 864 921 965 986 1162 1180 1275 1383 1390 1456 1544 1563 1567 1569 1570 1571 1584 1594 1614 1731 3062 3147 3362 3522 3584 3687 3743 3758 3760 3760 3760 3811 3812 3813 3832 3837 3838 3839 3839", "B3LYP-D4_atoms_Å": "La 0.000 0.000 0.000; O -0.559 -2.436 -0.650; C 0.154 -3.469 -0.500; O 1.415 -3.469 -0.504; C -0.573 -4.788 -0.271; C -1.277 -4.848 1.065; O -1.543 -6.101 1.430; O -1.595 -3.891 1.752; H -1.357 -4.907 -1.038; H 0.110 -5.643 -0.354; O -1.864 -0.332 -1.872; O 1.960 -0.963 -1.535; O 0.319 1.778 -1.946; O -1.815 1.918 0.307; O 1.556 -1.522 1.541; O 2.238 1.391 0.445; O 0.083 1.002 2.486; O -1.851 -1.097 1.535; H -2.026 -6.104 2.279; H -2.083 -1.278 -1.830; H -2.705 0.136 -1.759; H 1.771 -0.933 -2.485; H 1.906 -1.919 -1.284; H -0.179 1.562 -2.751; H 1.230 1.927 -2.242; H -2.083 2.350 -0.519; H -2.644 1.623 0.717; H 1.785 -2.279 0.964; H 2.399 -1.097 1.761; H 2.886 1.350 -0.275; H 2.112 2.338 0.616; H -0.512 1.763 2.581; H 0.955 1.330 2.757; H -1.737 -2.072 1.560; H -1.816 -0.805 2.458", "forms_compared_with_outer_waters": {"about": "Each is from its own search, and as DFT left it. Their free energies are by ωB97M-V and the learned potential's vibrations, and are unsure by about 10 kJ/mol. ", "forms": [{"form": "[La(C₃H₃O₄)(H₂O)₈]²⁺", "spin": "singlet", "shape": "capped square antiprismatic", "donors": {"carboxyl O of C₃H₃O₄": 1, "H₂O": 8}, "the_ligands'_movable_protons_are_on": {"carboxyl O": 1}, "free_energy_kJ_per_mol": 0}, {"form": "[La(C₃H₃O₄)(H₂O)₇]²⁺", "spin": "singlet", "shape": "dodecahedral", "donors": {"carboxyl O of C₃H₃O₄": 1, "H₂O": 7}, "the_ligands'_movable_protons_are_on": {"carboxyl O": 1}, "free_energy_kJ_per_mol": 6}]}, "its_clusters_with_outer_waters": [{"hydrogen_bonds_given_to_the_outer_waters": 10, "hydrogen_bonds_taken_from_them": 5, "ωB97M-V_charge_on_them_e": 0.4, "B3LYP-D4_bonds_to_the_centre_Å": {"carboxyl O of C₃H₃O₄": [2.648], "H₂O": [2.616, 2.626, 2.644, 2.652, 2.676, 2.709, 2.721, 2.724]}, "ωB97M-V_chemical_potential_less_that_with_no_outer_waters_kJ_per_mol": 0.2}], "the_first_cluster's_B3LYP-D4_atoms_Å": "La 0.000 0.000 0.000; O -0.354 -2.463 -0.904; C 0.327 -3.484 -0.608; O 1.563 -3.465 -0.351; C -0.408 -4.816 -0.501; C -0.981 -5.011 0.881; O -1.317 -6.275 1.121; O -1.145 -4.126 1.706; H -1.257 -4.842 -1.204; H 0.255 -5.661 -0.733; O -1.993 -0.381 -1.696; O 2.223 -0.961 -1.241; O 0.318 1.420 -2.302; O -1.525 2.168 0.099; O 1.380 -1.450 1.684; O 1.880 1.828 0.144; O -0.145 1.098 2.472; O -1.836 -1.443 1.306; H -1.714 -6.350 2.011; H -2.019 -1.351 -1.740; H -2.879 -0.107 -1.358; H 2.055 -0.919 -2.213; H 2.127 -1.913 -0.983; H -0.504 1.929 -2.503; H 0.979 2.076 -2.026; H -1.797 2.447 -0.809; H -2.358 2.021 0.610; H 1.618 -2.249 1.174; H 2.244 -1.061 1.985; H 2.796 1.487 0.050; H 1.927 2.561 0.799; H -0.428 2.013 2.316; H 0.706 1.196 2.967; H -1.483 -2.342 1.483; H -2.100 -1.064 2.175; O -2.463 0.107 3.457; H -2.593 -0.070 4.400; H -1.559 0.490 3.353; O 3.709 -0.307 2.482; H 3.304 0.484 2.903; H 4.039 -0.001 1.609; O -4.477 1.746 -3.002; H -4.508 1.156 -3.770; H -4.571 1.154 -2.218; O -4.497 0.267 -0.687; H -4.598 -0.671 -0.398; H -4.309 0.770 0.137; O -0.624 4.473 1.338; H -1.253 4.627 2.058; H -0.962 3.675 0.864; O 1.914 3.868 1.997; H 2.492 4.629 1.837; H 0.984 4.176 1.826; O 1.418 -0.569 -3.829; H 2.058 -0.231 -4.473; H 0.976 0.230 -3.456; O 4.239 0.422 -0.152; H 3.642 -0.181 -0.666; H 5.004 0.610 -0.715; O -2.039 2.805 -2.503; H -2.054 3.740 -2.757; H -2.924 2.431 -2.762; O 2.237 1.734 3.636; H 2.296 1.937 4.581; H 2.219 2.605 3.167; O -3.754 1.645 1.596; H -3.420 1.125 2.366; H -4.271 2.377 1.963; O -4.234 -2.315 0.179; H -4.792 -2.625 0.907; H -3.386 -2.042 0.604"}, {"species": "[La(C₃H₂O₄)(H₂O)₈]⁺", "spin": "singlet", "coordination_number": 9, "shape": "capped square antiprismatic", "bonds_to_the_centre": [{"donor": "carboxyl O of C₃H₂O₄", "B3LYP-D4_lengths_Å": [2.571], "ωB97M-V_bond_orders": [0.31]}, {"donor": "H₂O", "B3LYP-D4_lengths_Å": [2.639, 2.651, 2.661, 2.664, 2.673, 2.677, 2.681, 2.682], "ωB97M-V_bond_orders": [0.26, 0.26, 0.25, 0.25, 0.24, 0.23, 0.24, 0.22]}], "ωB97M-V_charges_e": {"La": 1.7, "C₃H₂O₄": -1.52, "H₂O, on average": 0.1}, "most_positive_proton": {"on": "O", "ωB97M-V_charge_e": 0.425, "B3LYP-D4_bond_length_Å": 0.97}, "ωB97M-V_levels_eV": {"highest filled": -9.681, "lowest empty": 0.322}, "ωB97M-V_dipole_D": 33.42, "ωB97M-V_SMD_solvation_energy_kJ_per_mol": -647.8, "B3LYP-D4_zero_point_energy_kJ_per_mol": 645.5, "symmetry_number": 1, "searched": {"relaxations by the learned potential": 880, "constitutions ranked by DFT": 128, "forms that DFT began to relax": 26}, "other_forms": [{"form": "[La(C₃H₂O₄)(H₂O)₆]⁺", "spin": "singlet", "shape": "square antiprismatic", "donors": {"carboxyl O of C₃H₂O₄": 2, "H₂O": 6}, "free_energy_above_it_with_no_outer_waters_kJ_per_mol": {"ωB97M-V": -13.0, "PBE0-D3(BJ)": -10.6, "r²SCAN-D4": -3.4, "LC-ωPBE-D3(BJ)": -17.7}}, {"form": "[La(C₃H₂O₄)(H₂O)₇]⁺", "spin": "singlet", "shape": "square antiprismatic", "donors": {"carboxyl O of C₃H₂O₄": 1, "H₂O": 7}, "free_energy_above_it_with_no_outer_waters_kJ_per_mol": {"ωB97M-V": -4.0, "PBE0-D3(BJ)": -8.8, "r²SCAN-D4": -2.7, "LC-ωPBE-D3(BJ)": -9.5}}], "B3LYP-D4_harmonic_wavenumbers_cm⁻¹": "32i 31 34 46 51 60 73 83 85 93 101 102 107 114 118 124 127 137 138 159 163 178 181 184 193 197 203 209 219 226 238 241 249 251 256 264 272 288 307 314 329 345 350 356 367 411 414 426 444 463 496 559 601 605 617 693 765 805 882 890 957 963 973 1177 1277 1375 1403 1443 1546 1563 1566 1569 1569 1572 1576 1595 1611 1621 3065 3122 3154 3198 3364 3718 3760 3762 3763 3766 3813 3814 3816 3821 3839 3840 3843 3846", "B3LYP-D4_atoms_Å": "La 0.000 0.000 0.000; O 4.842 -2.267 1.024; C 3.775 -2.546 0.436; O 3.441 -2.061 -0.702; C 2.792 -3.520 1.085; C 1.408 -2.913 1.309; O 1.331 -1.652 1.454; O 0.414 -3.682 1.351; H 2.686 -4.410 0.447; H 3.174 -3.853 2.062; O -2.326 1.240 0.384; O 0.574 2.425 0.987; O 0.354 1.709 -2.024; O 0.965 -1.819 -1.651; O -1.711 -0.388 -2.021; O 2.590 0.499 -0.359; O -0.514 0.131 2.629; O -1.579 -2.039 0.613; H -2.275 2.048 0.918; H -2.771 1.508 -0.436; H 0.079 2.669 1.785; H 0.432 3.157 0.367; H 0.949 2.462 -1.885; H -0.446 2.085 -2.422; H 1.885 -2.044 -1.328; H 0.474 -2.654 -1.657; H -1.312 -0.946 -2.708; H -2.538 -0.837 -1.785; H 2.815 1.070 -1.108; H 3.039 -0.365 -0.534; H -1.440 -0.034 2.869; H -0.036 -0.678 2.883; H -2.046 -2.442 -0.134; H -0.940 -2.734 0.937", "forms_compared_with_outer_waters": {"about": "Each is from its own search, and as DFT left it. Their free energies are by ωB97M-V and the learned potential's vibrations, and are unsure by about 10 kJ/mol. ", "forms": [{"form": "[La(C₃H₂O₄)(H₂O)₈]⁺", "spin": "singlet", "shape": "tricapped trigonal prismatic", "donors": {"carboxyl O of C₃H₂O₄": 1, "H₂O": 8}, "free_energy_kJ_per_mol": 0}, {"form": "[La(C₃H₂O₄)(H₂O)₆]⁺", "spin": "singlet", "shape": "dodecahedral", "donors": {"carboxyl O of C₃H₂O₄": 2, "H₂O": 6}, "free_energy_kJ_per_mol": 2}]}, "its_clusters_with_outer_waters": [{"hydrogen_bonds_given_to_the_outer_waters": 12, "hydrogen_bonds_taken_from_them": 9, "ωB97M-V_charge_on_them_e": 0.2, "B3LYP-D4_bonds_to_the_centre_Å": {"carboxyl O of C₃H₂O₄": [2.58], "H₂O": [2.644, 2.659, 2.681, 2.687, 2.697, 2.699, 2.718, 2.726]}, "ωB97M-V_chemical_potential_less_that_with_no_outer_waters_kJ_per_mol": -24.2}], "the_first_cluster's_B3LYP-D4_atoms_Å": "La 0.000 0.000 0.000; O 4.093 -4.335 0.296; C 3.621 -3.245 0.695; O 3.739 -2.143 0.064; C 2.809 -3.217 1.995; C 1.381 -2.813 1.648; O 1.082 -1.584 1.725; O 0.581 -3.702 1.246; H 2.824 -4.209 2.461; H 3.247 -2.469 2.669; O -2.554 0.834 0.014; O -0.020 2.653 0.486; O 0.841 1.308 -2.157; O 1.399 -1.685 -1.481; O -1.215 -0.544 -2.370; O 2.655 0.398 0.285; O -0.981 0.417 2.509; O -1.467 -2.223 0.307; H -2.691 1.544 0.668; H -2.811 1.218 -0.851; H -0.772 2.861 1.084; H -0.242 3.099 -0.359; H 1.806 1.498 -2.184; H 0.377 2.168 -2.251; H 2.264 -1.849 -1.053; H 1.012 -2.583 -1.580; H -0.469 -0.381 -2.970; H -1.448 -1.498 -2.471; H 3.073 0.785 -0.520; H 3.068 -0.491 0.394; H -1.596 -0.332 2.708; H -0.213 0.339 3.123; H -1.776 -2.604 -0.543; H -0.787 -2.863 0.654; O -2.705 -1.693 2.686; H -3.626 -1.403 2.607; H -2.434 -1.954 1.773; O 4.089 -0.571 -3.802; H 3.231 -0.969 -4.015; H 4.546 -1.234 -3.219; O 3.187 -4.969 -2.222; H 3.625 -4.725 -1.371; H 3.476 -4.289 -2.850; O -1.742 -3.209 -2.271; H -0.924 -3.748 -2.148; H -2.389 -3.774 -2.719; O -2.231 2.731 2.129; H -1.826 1.924 2.536; H -2.545 3.292 2.854; O 0.596 -4.376 -1.487; H 1.493 -4.658 -1.792; H 0.650 -4.319 -0.510; O 2.290 2.362 2.154; H 1.490 2.680 1.690; H 2.607 1.662 1.537; O -2.801 1.667 -2.605; H -3.571 1.658 -3.191; H -2.326 0.813 -2.742; O 1.461 0.220 3.780; H 1.779 1.028 3.315; H 1.552 -0.490 3.106; O 3.563 1.431 -2.080; H 3.815 0.736 -2.747; H 4.154 2.186 -2.220; O -0.827 3.493 -2.050; H -0.804 4.303 -2.579; H -1.621 2.984 -2.341; O 5.375 -2.197 -2.075; H 4.780 -2.228 -1.276; H 5.493 -3.122 -2.337"}], "run_times": ["a search by a learned potential (OrbMol-v2, with a cheap continuum), with single points and forces by B3LYP-D4 in C-PCM water in PySCF, 3 runs (34 to 38 atoms): 986 to 1,482 s each on 16 vCPUs (AMD EPYC).", "relaxation of the likeliest forms by B3LYP-D4 in C-PCM water, in PySCF, 5 runs (34 to 38 atoms): 474 to 2,672 s each on 16 vCPUs (AMD EPYC, Intel Xeon).", "a search by a learned potential (OrbMol-v2, with a cheap continuum and a closed-shell stand-in for the centre), with single points and forces by B3LYP-D4 in C-PCM water in PySCF, 3 runs (34 to 35 atoms): 1,256 to 2,271 s each on 16 vCPUs (AMD EPYC).", "a search by a learned potential (OrbMol-v2, with a cheap continuum), with single points by B3LYP-D4 in C-PCM water in PySCF (3 atoms): 18 s on 8 vCPUs (AMD EPYC).", "relaxation of the likeliest forms by B3LYP-D4 in C-PCM water, in PySCF (3 atoms): 17 s on 4 vCPUs (AMD EPYC).", "vibrations by B3LYP-D4 in C-PCM water, in PySCF (3 atoms): 5 s on 4 vCPUs (AMD EPYC).", "def2-TZVPD single points in PySCF, in four functionals in SMD water, and in ωB97M-V also in C-PCM and a vacuum, 5 runs (3 to 25 atoms): 11 to 1,351 s each on 4 vCPUs (AMD EPYC, Intel Xeon).", "def2-TZVPD single points in PySCF, in four functionals in SMD water, and in ωB97M-V also in C-PCM and a vacuum, 12 runs (28 to 35 atoms): 752 to 2,022 s each on 8 vCPUs (AMD EPYC, Intel Xeon).", "vibrations by B3LYP-D4 in C-PCM water, in PySCF, 5 runs (32 to 35 atoms): 862 to 1,361 s each on 32 vCPUs (AMD EPYC).", "a search of outer waters by a learned potential (OrbMol-v2, with a cheap continuum), 4 runs (64 to 71 atoms): 1,500 to 2,121 s each on 32 vCPUs (AMD EPYC).", "relaxation with outer waters by B3LYP-D4 in C-PCM water, in PySCF, 8 runs (64 to 71 atoms): 897 to 2,401 s each on 32 vCPUs (AMD EPYC).", "a search of outer waters by a learned potential (OrbMol-v2, with a cheap continuum), with a closed-shell stand-in for the centre, 4 runs (64 to 71 atoms): 2,080 to 3,152 s each on 32 vCPUs (AMD EPYC).", "def2-TZVPD single points in PySCF, in three functionals in SMD water, 2 runs (64 to 68 atoms): 1,400 to 2,387 s each on 32 vCPUs (AMD EPYC, Intel Xeon).", "def2-TZVPD single points in PySCF, in three functionals in SMD water, 2 runs (70 to 71 atoms): 1,318 to 1,884 s each on 60 vCPUs (Intel Xeon).", "vibrations with outer waters by B3LYP-D4 in C-PCM water, in PySCF, 10 runs (70 to 71 atoms): 2,997 to 9,054 s each on 32 vCPUs (AMD EPYC, Intel Xeon).", "relaxation of the likeliest forms by B3LYP-D4 in C-PCM water, in PySCF (25 atoms): 1,227 s on 8 vCPUs (AMD EPYC).", "vibrations by B3LYP-D4 in C-PCM water, in PySCF, 2 runs (28 to 31 atoms): 1,235 to 2,004 s each on 16 vCPUs (AMD EPYC)."]}